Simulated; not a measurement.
{"formula": "In2Ga3P3S3", "space_group": "Pmm2", "property": "dielectric response", "method": {"name": "r²SCAN perturbation theory, at 0 K", "program": "dft", "known_error": "In our tests against measurements, in r²SCAN, electronic permittivities of main-group and closed-shell compounds were typically 4% too high (65 crystals), and static ones under 20 were 4% off (85, mostly measured at room temperature)."}, "notes": ["The indices and the reflectance, at normal incidence, hold well below the gap and above the vibrations, and the polarisability is by Clausius and Mossotti's relation. A single permittivity is a mean over directions, and the single index and the reflectance follow from the mean electronic permittivity. The principal indices are listed lowest first, and the birefringence is their spread.", "Tensors have x along a and y in the plane of a and b, and a Born tensor is that of the atom at its site's listed position, with a row for each direction of the field. An element's sites are numbered in the structure's order.", "The listed frequencies are harmonic, at Γ and transverse, with each degenerate set given once. Stability away from Γ wasn't calculated.", "The static permittivity is for a cell that keeps its shape, so it leaves out any part from a piezoelectric strain.", "The remaining notes are on the crystal's structure and ground state.", "The gap in r²SCAN is typically 20 to 30% too narrow, by our tests."], "structure": {"cell": {"a": 3.898, "b": 11.933, "c": 5.485}, "sites": [["In", "2g", 0, 0.3367, 0], ["Ga", "1a", 0, 0, 0.0151], ["Ga", "2h", 0.5, 0.1587, 0.5104], ["P", "1c", 0.5, 0, 0.7684], ["P", "2g", 0, 0.1603, 0.2655], ["S", "1b", 0, 0.5, 0.2535], ["S", "2h", 0.5, 0.3288, 0.7096]], "relaxed_in": "r²SCAN", "starting_structure": "a calculated one, made by putting other elements into a structure from the Materials Project or the Crystallography Open Database and relaxing it with the learned potential PET-OMat"}, "values": {"static_permittivity": 13.0, "electronic_permittivity": 7.24, "ionic_permittivity": 5.73, "refractive_index": 2.69, "principal_refractive_indices": [2.673, 2.686, 2.711], "birefringence": 0.038, "reflectance_below_the_gap": 0.21, "electronic_polarisability_Å3_per_formula_unit": 41.1, "static_permittivity_tensor": [[19.1, 0, 0], [0, 10.1, 0], [0, 0, 9.77]], "electronic_permittivity_tensor": [[7.35, 0, 0], [0, 7.15, 0], [0, 0, 7.22]], "born_charges_e": [{"site": "In", "mean": 2.93, "tensor": [[2.84, 0, 0], [0, 3.42, 0.74], [0, -0.6, 2.53]]}, {"site": "Ga1", "mean": 1.99, "tensor": [[2.17, 0, 0], [0, 1.67, 0], [0, 0, 2.13]]}, {"site": "Ga2", "mean": 2.24, "tensor": [[2.37, 0, 0], [0, 1.99, -0.1], [0, 0.14, 2.36]]}, {"site": "P1", "mean": -1.93, "tensor": [[-2.18, 0, 0], [0, -1.51, 0], [0, 0, -2.1]]}, {"site": "P2", "mean": -2.04, "tensor": [[-2.21, 0, 0], [0, -1.87, -0.02], [0, 0.16, -2.04]]}, {"site": "S1", "mean": -1.96, "tensor": [[-0.99, 0, 0], [0, -3.52, 0], [0, 0, -1.36]]}, {"site": "S2", "mean": -2.18, "tensor": [[-2.49, 0, 0], [0, -1.85, -0.8], [0, -0.71, -2.18]]}], "infrared_active_frequencies_cm-1": [33, 63, 70, 92, 98, 106, 110, 132, 133, 169, 225, 241, 242, 272, 312, 319, 328, 336, 349, 351, 352, 358, 358, 375, 381, 387], "permittivity_that_each_adds": [3.04, 0.02, 0.04, 0.17, 0.04, 0.0, 0.05, 0.02, 0.07, 0.0, 0.02, 0.04, 0.08, 0.48, 0.19, 0.44, 0.03, 0.34, 0.02, 0.28, 0.06, 0.03, 0.21, 0.02, 0.02, 0.02], "other_optical_frequencies_cm-1": [45, 94, 272, 350], "highest_polar_longitudinal_frequency_cm-1": 395}, "ground_state": {"method": "r²SCAN", "program": "dft", "energy_above_hull_meV_per_atom": 32, "magnetic_order": "none"}, "notes_on_the_results": {"notes": ["Of the 5.73 that the ions add to the mean permittivity, 3.04 comes from the vibration at 33 cm⁻¹ (kinetic energy 93% S) and 0.48 from that at 272 cm⁻¹ (85% S and 14% In). The polar vibrations' mean frequency, weighted by what each adds and taken over inverse squares, is 44 cm⁻¹.", "The lowest optical vibration's kinetic energy is 93% S, and the highest one's 55% S and 26% P."]}, "run_times": {"this_property": ["r²SCAN DFPT Γ-point phonons, permittivity and Born charges with their ground state (11 atoms, 64 k-points, 216-point k-mesh for the density and further k-points of its own for the field's response): 1.7 min on 16 vCPUs (Intel Xeon).", "r²SCAN DFPT Γ-point phonons with their ground state (11 atoms, 240 k-points): 2.2 min on 16 vCPUs (Intel Xeon).", "Together these used 62 vCPU-minutes."]}}